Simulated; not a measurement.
{"series": "Guests making the same hops into vacancies of amorphous Ta₃₉Al₁₄N₄₇, in which only the guest changes", "guest": "Li", "host": "amorphous Ta₃₉Al₁₄N₄₇", "what": "One Li atom on a site of Ta, hopping into a vacancy of that site's element beside it. A real glass needn't diffuse by vacancies, which can close up, above all when it's warm.", "method": "Plane-wave PAW DFT in our DFT code, in neutral cells at the host's own lattice, with a Gaussian smearing of 0.1 eV and no vibrational terms. r²SCAN relaxed the atoms to about 0.025 eV/Å, and ran climbing-image elastic bands to 0.06, at the one k-point (¼, ¼, ¼) and without the program's default test that a top has only one unstable direction. Its energies are single points with a search for lower electronic states, on a shifted 2×2×2 mesh, with a smooth cutoff centred on 510 eV, and are extrapolated to no smearing. PBEsol and RPBE have the same structures, scaled to the host's volume in that functional, with no relaxation or search of their own, so a very low barrier can come out negative. They start from r²SCAN's state, or for a foreign guest from V to Ni afresh, with a moment on it.", "search": "The learned potential PET-MAD-S 1.6 tried 24 random vacancies, each with up to three of its nearest like atoms. 22 stayed open at both ends of a hop with a barrier, and each took its easiest such hop. r²SCAN ran 12 of them for the host's own atom, and these are among those that it confirmed. So they aren't a fair sample of all its sites, and probably favour that atom over a guest. A guest starts from that atom's band. The potential also relaxed three bowed paths for it, and r²SCAN ran the lowest that went another way, if that was about as low. Other neighbours' hops, and the vacancy's way back round the guest, weren't tried.", "definitions": "The substitution energy is that of exchanging a host atom for the guest, with both elements as reservoirs. It and the binding count from any lower state to which the host relaxed once its atom was put back (host_settled_by_eV). A vacancy's formation energy is against its own element too. The binding is positive where the guest makes the vacancy cheaper to form. The barrier is the path's top over its start. The activation over the host's own atom is the guest's barrier, less that atom's on the same hop and less the binding. An element's reference is its crystal, relaxed in each functional: body-centred cubic Li; body-centred cubic Ta. A rate is (kT/h) exp(−barrier/kT), with that prefactor assumed, for a guest that is already at the start. It ignores the hop back, and so is no rate of diffusion. Neighbours lie within 0.45 Å of the sum of the two covalent radii. Charges and volumes are Bader's, and are null where the program warned of unstable basins at or beside the guest, and for Be, whose charges proved erratic. Moments are Hirshfeld's, and in a host that is otherwise no magnet a small one on the cell alone may be an artefact. atoms_near lists those within 3.6 Å of the guest, by their x, y and z from it in Å. band is at the one k-point, and gives each image's distance of the guest from its start in Å, and its energy in eV. Of the other bands, an unfinished one was usually stopped as too high, so its top is no saddle, and one to no well ends under 0.05 eV below its top. band's_warnings are the program's own codes. estimated_change_at_a_relaxed_volume_eV comes from the pressures and the bulk modulus, and isn't included in any value.", "lab_check": "This sort of host hasn't been checked. In metallic glasses, changes between guests in the main method's mean activation over the host's own atom missed those in measured activation energies of diffusion by 105% of their size.", "known_errors": "Sites differ, and one guest's barriers in one host scatter by a median 60% of their mean. A missed path leaves a barrier too high. Twice as many bowed paths from another seed moved 48 barriers by a mean of 0.000 eV (0.0% of their mean size). Going from the one k-point to the mesh moved 1309 barriers of voids and vacancies by a mean of 0.05 eV (5% of their mean size), and a 3×3×3 mesh then moved 16 voids' barriers by a mean of 0.02 eV (1% of their mean size). VASP's r²SCAN, on the same structures, differed from 23 barriers by a mean of 0.005 eV (0.5% of their mean size). The test of a top's order left 13 voids' barriers unchanged, 12 of them in metallic glasses. Three more, in trial cells of nitrides, gave no comparison, as the repeat found a lower start. No larger cell was tried.", "the_host": {"cells": "3 periodic cells with no surface, chosen from four or five for a low energy and no strong Bragg peak, though so small a cell can be partly ordered or demixed. Learned potentials quenched them from the melt (NEP89, under 1 GPa, at about 500 and 600 K/ps; PET-MAD-S 1.6 at about 200 K/ps), with springs to keep hot anions from pairing. The learned PET-MAD-S 1.6 annealed each briefly and kept whichever of 430 or more local disturbances, swaps of unlike atoms among them, lowered it, and r²SCAN relaxed it to about zero stress. Such a glass can still settle further, and a deposited film can be more porous, less pure or crystalline.", "atoms_in_a_cell": {"Al": 16, "N": 52, "Ta": 44}, "in_r²SCAN_without_spin": {"density_g_cm3": 11.05, "one_cell's_rough_bulk_modulus_GPa": 220, "states_at_the_Fermi_level_per_eV_and_atom": 0.23}}, "over_the_hops": {"on_Ta_sites": {"substitution_energy_eV": {"count": 4, "mean": {"r²SCAN": 0.24, "PBEsol": 0.57, "RPBE": 0.14}, "r²SCAN's_range": [-0.47, 0.74], "r²SCAN's_standard_error": 0.3, "methods'_agreement_beyond_0.05_eV": {"on_each_member's_sign": {"agree": 2, "disagree": 1, "too_close_to_tell": 1}, "on_each_pair's_order": {"agree": 5, "disagree": 0, "too_close_to_tell": 1}}}, "binding_to_the_vacancy_eV": {"count": 3, "mean": {"PBEsol": -0.52, "RPBE": -0.48}, "r²SCAN's_range": [-1.15, -0.14], "r²SCAN's_standard_error": 0.3, "methods'_agreement_beyond_0.05_eV": {"on_each_member's_sign": {"agree": 3, "disagree": 0}, "on_each_pair's_order": {"agree": 3, "disagree": 0}}}, "barrier_eV": {"count": 3, "mean": {"r²SCAN": 0.28, "PBEsol": 0.43, "RPBE": 0.31}, "r²SCAN's_range": [0.13, 0.43], "r²SCAN's_standard_error": 0.08, "methods'_agreement_beyond_0.05_eV": {"on_each_member's_sign": {"agree": 3, "disagree": 0}, "on_each_pair's_order": {"agree": 2, "disagree": 0, "too_close_to_tell": 1}}}, "activation_over_the_host's_own_atom_eV": {"count": 3, "mean": {"r²SCAN": -0.83, "PBEsol": -0.85, "RPBE": -0.88}, "r²SCAN's_range": [-1.68, 0.36], "r²SCAN's_standard_error": 0.62, "methods'_agreement_beyond_0.05_eV": {"on_each_member's_sign": {"agree": 2, "disagree": 0, "too_close_to_tell": 1}, "on_each_pair's_order": {"agree": 3, "disagree": 0}}}}}, "hops": [{"hop": 1, "cell": 1, "between_sites_of": "Ta", "barrier_eV": {"r²SCAN": 0.13, "PBEsol": 0.3, "RPBE": 0.16}, "end_over_start_eV": {"r²SCAN": -0.24, "PBEsol": -0.17, "RPBE": -0.17}, "substitution_energy_eV": {"r²SCAN": 0.73, "PBEsol": 1.02}, "binding_to_the_vacancy_eV": {"r²SCAN": -0.14, "PBEsol": -0.13, "RPBE": -0.12}, "activation_over_the_host's_own_atom_eV": {"r²SCAN": -1.68, "PBEsol": -1.54, "RPBE": -1.67}, "barrier_of_the_host's_own_atom_eV": {"r²SCAN": 1.95, "PBEsol": 1.96, "RPBE": 1.94}, "vacancy's_formation_energy_with_no_guest_eV": {"r²SCAN": 3.14, "PBEsol": 3.39, "RPBE": 2.72}, "log10_of_the_hop's_rate_per_s": {"100 °C": {"r²SCAN": 11.1, "PBEsol": 8.9, "RPBE": 10.8, "spread": 2.2}, "400 °C": {"r²SCAN": 12.1, "PBEsol": 10.9, "RPBE": 12.0, "spread": 1.2}}, "in_r²SCAN": {"with_no_vacancy": {"distance_from_the_site_Å": 0.2, "neighbours": {"N": {"count": 3, "shortest_Å": 2.1, "mean_Å": 2.13}, "Ta": {"count": 11, "shortest_Å": 2.92, "mean_Å": 3.12}}, "charge_e": 0.87, "volume_Å³": 3.2, "moment_μB": 0.0}, "at_the_start": {"neighbours": {"N": {"count": 3, "shortest_Å": 2.1, "mean_Å": 2.15}, "Ta": {"count": 9, "shortest_Å": 2.92, "mean_Å": 3.12}}, "charge_e": 0.87, "volume_Å³": 3.3, "moment_μB": 0.0, "atoms_near": "N 0.80 -0.31 -1.91; N -1.94 0.29 0.88; N 1.64 -1.27 0.79; N -1.98 -1.10 -1.74; Ta -2.56 -1.41 0.11; Ta 2.39 -1.33 -1.14; Ta -1.61 2.22 1.17; Al 0.74 1.31 -2.71; Ta -0.33 -1.82 -2.50; Ta 2.92 0.41 1.02; Ta -1.36 -0.16 2.81; Ta -0.43 -2.64 1.70; Ta 0.66 3.28 -0.06; Ta 0.85 2.11 2.48; Ta 1.60 -0.96 3.01; N 2.41 2.46 0.95"}, "at_the_top": {"neighbours": {"Al": {"count": 1, "shortest_Å": 2.78, "mean_Å": 2.78}, "N": {"count": 3, "shortest_Å": 2.04, "mean_Å": 2.1}, "Ta": {"count": 5, "shortest_Å": 2.77, "mean_Å": 3.02}}, "charge_e": 0.88, "volume_Å³": 3.4, "moment_μB": 0.0, "atoms_near": "N 1.35 -0.57 -1.41; N -1.46 0.03 1.46; N -1.40 -1.31 -1.12; Ta -2.05 -1.72 0.72; Al 1.27 1.03 -2.25; Ta -1.15 1.97 1.75; Ta 0.21 -2.11 -1.95; N 2.23 -1.56 1.37; N -0.38 1.64 -2.63; Ta 1.14 3.00 0.45; Ta 2.90 -1.59 -0.56; Ta -0.83 -0.44 3.35"}, "moving_most_across_the_top": "the guest", "at_the_end": {"neighbours": {"Al": {"count": 1, "shortest_Å": 2.7, "mean_Å": 2.7}, "N": {"count": 3, "shortest_Å": 2.15, "mean_Å": 2.19}, "Ta": {"count": 5, "shortest_Å": 2.92, "mean_Å": 3.08}}, "charge_e": null, "moment_μB": 0.0}, "jump_Å": 2.88, "neighbours_left_behind": 10, "other_atoms_that_moved_over_1_Å": [], "band": [[0.0, 0.0], [0.0, -0.02], [0.8, 0.08], [1.3, 0.04], [1.8, -0.04], [2.2, -0.13], [2.6, -0.25], [2.9, -0.3]], "band's_warnings": ["neb_end_point"], "moved_with_spin": false, "estimated_change_at_a_relaxed_volume_eV": {"barrier": -0.01}}}, {"hop": 2, "cell": 1, "between_sites_of": "Ta", "no_barrier": "From both sites the guest relaxed to within 1 Å of one place, so it makes no hop between them.", "no_binding": "The guest's places with and without the vacancy are 2.8 Å apart, so the difference between two sites would count as binding.", "doubts": ["At the start, the guest lies over 1 Å from its place in the hop of the host's own atom."], "substitution_energy_eV": {"r²SCAN": -0.04, "PBEsol": 0.25, "RPBE": -0.15}, "barrier_of_the_host's_own_atom_eV": {"r²SCAN": 0.77, "PBEsol": 0.67, "RPBE": 0.74}, "vacancy's_formation_energy_with_no_guest_eV": {"r²SCAN": 3.38, "PBEsol": 4.07, "RPBE": 2.87}, "in_r²SCAN": {"with_no_vacancy": {"distance_from_the_site_Å": 0.1, "neighbours": {"Al": {"count": 2, "shortest_Å": 2.79, "mean_Å": 2.84}, "N": {"count": 5, "shortest_Å": 2.03, "mean_Å": 2.22}, "Ta": {"count": 6, "shortest_Å": 2.83, "mean_Å": 2.99}}, "charge_e": 0.88, "volume_Å³": 3.0, "moment_μB": 0.0}, "at_the_start": {"neighbours": {"Al": {"count": 1, "shortest_Å": 2.65, "mean_Å": 2.65}, "N": {"count": 5, "shortest_Å": 2.02, "mean_Å": 2.21}, "Ta": {"count": 4, "shortest_Å": 2.98, "mean_Å": 3.07}}, "charge_e": 0.89, "volume_Å³": 3.2, "moment_μB": 0.0, "atoms_near": "N 0.61 -0.34 -1.89; N -1.76 1.07 -0.35; N 1.19 1.81 0.49; N -1.53 -1.70 -0.50; N 1.98 -1.00 0.85; Al -0.24 -1.94 -1.80; N -1.11 0.28 2.41; Ta 0.33 1.76 2.38; Ta 2.84 0.81 0.60; Ta -2.79 -0.40 -1.16; Al -0.44 0.59 -3.05; Ta -2.52 1.40 1.49; Al 2.35 -0.74 -2.14; Al -1.76 2.69 -1.20"}}}, {"hop": 3, "cell": 2, "between_sites_of": "Ta", "barrier_eV": {"r²SCAN": 0.27, "PBEsol": 0.32, "RPBE": 0.2}, "end_over_start_eV": {"r²SCAN": -0.49, "PBEsol": -0.41, "RPBE": -0.44}, "substitution_energy_eV": {"r²SCAN": -0.47, "PBEsol": 0.04, "RPBE": -0.56}, "binding_to_the_vacancy_eV": {"r²SCAN": -1.15, "PBEsol": -1.07, "RPBE": -1.06}, "activation_over_the_host's_own_atom_eV": {"r²SCAN": 0.36, "PBEsol": -0.02, "RPBE": 0.13}, "barrier_of_the_host's_own_atom_eV": {"r²SCAN": 1.05, "PBEsol": 1.41, "RPBE": 1.13}, "vacancy's_formation_energy_with_no_guest_eV": {"r²SCAN": 2.57, "PBEsol": 2.83, "RPBE": 1.99}, "log10_of_the_hop's_rate_per_s": {"100 °C": {"r²SCAN": 9.3, "PBEsol": 8.6, "RPBE": 10.1, "spread": 1.5}, "400 °C": {"r²SCAN": 11.1, "PBEsol": 10.8, "RPBE": 11.6, "spread": 0.8}}, "in_r²SCAN": {"with_no_vacancy": {"distance_from_the_site_Å": 0.7, "neighbours": {"N": {"count": 3, "shortest_Å": 2.1, "mean_Å": 2.14}, "Ta": {"count": 4, "shortest_Å": 2.91, "mean_Å": 3.08}}, "charge_e": 0.9, "volume_Å³": 3.7, "moment_μB": 0.0}, "at_the_start": {"neighbours": {"N": {"count": 3, "shortest_Å": 1.9, "mean_Å": 2.01}, "Ta": {"count": 3, "shortest_Å": 3.02, "mean_Å": 3.12}}, "charge_e": 0.89, "volume_Å³": 3.5, "moment_μB": 0.0, "atoms_near": "N 1.30 -1.28 0.54; N -0.41 1.15 1.51; N -1.79 0.69 -1.03; N 0.44 2.70 -1.23; Ta 0.45 2.83 0.95; N 0.52 -0.44 -2.94; Ta -1.51 -0.30 -2.68; Al 0.57 -2.93 1.02; Ta -1.41 0.46 2.88; Al -3.35 0.06 -0.27; N 2.67 1.13 -1.79; Ta -1.61 2.69 -1.39; Ta 3.06 -1.84 0.21; Ta 2.47 -0.94 -2.41; Ta 1.13 1.73 -2.94"}, "at_the_top": {"neighbours": {"N": {"count": 3, "shortest_Å": 1.81, "mean_Å": 2.05}, "Ta": {"count": 4, "shortest_Å": 2.69, "mean_Å": 3.08}}, "charge_e": 0.89, "volume_Å³": 3.4, "moment_μB": 0.0, "atoms_near": "N 0.25 -1.74 0.40; N -1.51 0.77 1.05; N 1.35 0.60 -1.85; N 1.01 1.97 1.44; Ta -0.69 2.52 0.60; N -0.68 2.39 -1.60; Ta 1.96 -2.26 -0.12; N 2.97 -0.42 0.85; Ta 3.11 0.63 -0.84; N -2.98 0.38 -1.45; Ta 1.35 -1.32 -2.78; Al -0.54 -3.36 0.71; Ta -2.48 0.09 2.44; N -0.59 -0.85 -3.33; Ta 0.07 1.36 -3.24"}, "moving_most_across_the_top": "the guest", "at_the_end": {"neighbours": {"N": {"count": 4, "shortest_Å": 1.96, "mean_Å": 2.11}, "Ta": {"count": 5, "shortest_Å": 2.92, "mean_Å": 3.07}}, "charge_e": 0.89, "volume_Å³": 3.1, "moment_μB": 0.0}, "jump_Å": 2.44, "neighbours_left_behind": 2, "other_atoms_that_moved_over_1_Å": [], "band": [[0.0, 0.0], [0.2, 0.05], [0.6, 0.15], [1.0, 0.24], [1.2, 0.26], [1.5, 0.22], [1.7, 0.11], [1.9, -0.13], [2.1, -0.3], [2.3, -0.43], [2.4, -0.51]], "other_bands'_tops_eV": ["0.26"], "moved_with_spin": false, "rise_in_the_cell's_pressure_from_start_to_top_GPa": 0.4, "estimated_change_at_a_relaxed_volume_eV": {"barrier": 0.0}}}, {"hop": 4, "cell": 3, "between_sites_of": "Ta", "barrier_eV": {"r²SCAN": 0.43, "PBEsol": 0.67, "RPBE": 0.58}, "end_over_start_eV": {"r²SCAN": 0.06, "PBEsol": 0.13, "RPBE": 0.15}, "substitution_energy_eV": {"r²SCAN": 0.74, "PBEsol": 0.98, "RPBE": 0.69}, "binding_to_the_vacancy_eV": {"r²SCAN": -0.48, "PBEsol": -0.35, "RPBE": -0.28}, "activation_over_the_host's_own_atom_eV": {"r²SCAN": -1.18, "PBEsol": -0.99, "RPBE": -1.1}, "barrier_of_the_host's_own_atom_eV": {"r²SCAN": 2.09, "PBEsol": 2.01, "RPBE": 1.96}, "vacancy's_formation_energy_with_no_guest_eV": {"r²SCAN": 1.34, "PBEsol": 1.52, "RPBE": 1.1}, "log10_of_the_hop's_rate_per_s": {"100 °C": {"r²SCAN": 7.1, "PBEsol": 3.9, "RPBE": 5.0, "spread": 3.2}, "400 °C": {"r²SCAN": 9.9, "PBEsol": 8.2, "RPBE": 8.8, "spread": 1.7}}, "in_r²SCAN": {"with_no_vacancy": {"distance_from_the_site_Å": 0.1, "neighbours": {"N": {"count": 4, "shortest_Å": 2.06, "mean_Å": 2.11}, "Ta": {"count": 8, "shortest_Å": 2.73, "mean_Å": 2.99}}, "charge_e": 0.87, "volume_Å³": 2.9, "moment_μB": 0.0}, "at_the_start": {"neighbours": {"N": {"count": 4, "shortest_Å": 2.09, "mean_Å": 2.19}, "Ta": {"count": 7, "shortest_Å": 2.83, "mean_Å": 2.99}}, "charge_e": 0.88, "volume_Å³": 3.1, "moment_μB": 0.0, "atoms_near": "N -0.39 1.73 1.11; N 0.91 0.77 -1.81; N -1.59 -1.20 0.95; N 0.25 -1.82 -1.34; Ta -2.29 1.53 0.64; Ta 2.68 0.86 -0.88; Ta -0.66 -2.87 0.15; Ta 2.28 -1.91 -0.42; Ta -0.07 -0.70 -2.95; Ta 1.33 1.74 2.15; Ta 2.11 -0.64 2.15; Al -0.96 -1.79 2.73; N 3.51 -0.41 0.65"}, "at_the_top": {"neighbours": {"Al": {"count": 2, "shortest_Å": 2.88, "mean_Å": 2.9}, "N": {"count": 2, "shortest_Å": 1.96, "mean_Å": 2.05}, "Ta": {"count": 5, "shortest_Å": 2.84, "mean_Å": 2.95}}, "charge_e": 0.86, "volume_Å³": 3.3, "moment_μB": 0.0, "atoms_near": "N -0.40 -0.88 1.70; N 0.95 -1.55 -1.14; N 2.38 0.52 1.22; Ta 1.02 -0.12 -2.65; Ta -2.33 -1.10 1.25; Al -0.34 2.05 -1.99; Al -2.34 1.76 -0.03; Ta 2.75 -0.98 -0.31; Ta -2.21 -0.35 -2.08; Ta 0.98 -0.19 2.90; Ta -0.40 -2.58 -2.39; Ta 0.16 3.53 0.27"}, "moving_most_across_the_top": "N, 2.0 Å from the guest", "at_the_end": {"neighbours": {"Al": {"count": 1, "shortest_Å": 2.91, "mean_Å": 2.91}, "N": {"count": 2, "shortest_Å": 1.9, "mean_Å": 1.97}, "Ta": {"count": 6, "shortest_Å": 2.84, "mean_Å": 3.0}}, "charge_e": 0.86, "volume_Å³": 3.2, "moment_μB": 0.0}, "jump_Å": 1.88, "neighbours_left_behind": 5, "other_atoms_that_moved_over_1_Å": [], "band": [[0.0, 0.0], [0.1, 0.14], [0.1, 0.04], [1.0, 0.14], [1.9, 0.11], [2.0, 0.47], [2.0, 0.37], [2.0, 0.2], [2.0], [2.0, 0.24], [1.9, 0.24]], "band's_warnings": ["neb_end_point"], "moved_with_spin": false, "rise_in_the_cell's_pressure_from_start_to_top_GPa": 0.18, "estimated_change_at_a_relaxed_volume_eV": {"barrier": 0.01}}}], "run_times": ["r²SCAN relaxations and elastic bands in our DFT code, for a hop into a vacancy, 4 runs (111 atoms): 35 to 70 s each on one H200.", "searches for lower electronic states, and single points in r²SCAN, PBEsol and RPBE, in our DFT code, 7 runs (111 to 112 atoms): 40 to 117 s each on one H200.", "a search for paths on the learned potential PET-MAD-S 1.6, 4 runs (111 atoms): 469 to 842 s each on 4 vCPUs (AMD EPYC).", "r²SCAN relaxations and elastic bands in our DFT code, for a hop into a vacancy, 4 runs (111 atoms): 19 to 69 s each on one H100.", "searches for lower electronic states, and single points in r²SCAN, PBEsol and RPBE, in our DFT code, 8 runs (111 to 112 atoms): 40 to 113 s each on one H100.", "r²SCAN relaxations in our DFT code, of a guest on the host's site, 4 runs (112 atoms): 208 to 499 s each on 8 vCPUs (AMD EPYC 9755, Intel Xeon 6975P-C).", "r²SCAN relaxation of an element's crystal in our DFT code, 2 runs (1 atoms): 8 to 11 s each on 8 vCPUs (AMD EPYC).", "PBEsol relaxation of an element's crystal in our DFT code, 2 runs (1 atoms): 7 to 8 s each on 8 vCPUs (AMD EPYC).", "RPBE relaxation of an element's crystal in our DFT code, 2 runs (1 atoms): 6 to 9 s each on 8 vCPUs (AMD EPYC)."]}